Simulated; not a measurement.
{"formula": "B8O", "space_group": "Pm", "property": "effective masses", "method": {"name": "r²SCAN without spin–orbit coupling or phonons, as the bare bands' conductivity masses, averaged over each edge's carriers at 300 K", "program": "The DFT code and BoltzTraP2 26.3.1", "known_error": "In our tests against HSE06 with spin–orbit coupling, r²SCAN's mean masses were 8% off for the electrons of 12 semiconductors and 13% off for the holes of nine, which were mostly too light."}, "notes": ["A carrier's mass is the harmonic mean over directions.", "The distance to the next band is the least at one k-point, among the states within 0.1 eV of the edge.", "The calculated cell is nearly 2 copies of a smaller one. That folds the bands, so the next band can be the same one, brought from another wavevector.", "The remaining notes are on the crystal's structure and ground state.", "The gap in r²SCAN is typically 20 to 30% too narrow, by our tests."], "values": {"electron_mass_mₑ": 0.78, "electron_masses_by_direction_mₑ": {"at 4° from the normal to the ab plane": 0.62, "along b": 0.71, "at 4° from a": 1.2}, "electron_density_of_states_mass_mₑ": 0.79, "effective_density_of_conduction_states_at_300_K_per_cm3": 1.8e+19, "distance_to_the_next_conduction_band_eV": 1.4, "hole_mass_mₑ": 0.54, "hole_masses_by_direction_mₑ": {"at 18° from the normal to the bc plane": 0.36, "at 18° from c": 0.72, "along b": 0.73}, "hole_density_of_states_mass_mₑ": 0.56, "effective_density_of_valence_states_at_300_K_per_cm3": 1e+19, "distance_to_the_next_valence_band_eV": 0.59}, "structure": {"cell": {"a": 5.121, "b": 5.3, "c": 7.338, "beta": 92.4}, "sites": [["B", "1a", 0, 0, 0], ["B", "1a", 0.2106, 0, 0.2024], ["B", "1a", 0.4521, 0, 0.7972], ["B", "1a", 0.6708, 0, 0.9961], ["B", "1b", 0.156, 0.5, 0.5068], ["B", "1b", 0.4852, 0.5, 0.5048], ["B", "1b", 0.6804, 0.5, 0.72], ["B", "1b", 0.9502, 0.5, 0.3018], ["B", "2c", 0.1636, 0.169, 0.8324], ["B", "2c", 0.1951, 0.2651, 0.0609], ["B", "2c", 0.4758, 0.2799, 0.9285], ["B", "2c", 0.5044, 0.1698, 0.1641], ["B", "2c", 0.6579, 0.3337, 0.3352], ["B", "2c", 0.681, 0.2391, 0.5662], ["B", "2c", 0.9648, 0.2373, 0.443], ["B", "2c", 0.986, 0.3345, 0.6756], ["O", "1a", 0.0869, 0, 0.3827], ["O", "1a", 0.5645, 0, 0.6191], ["O", "1b", 0.0735, 0.5, 0.1232]], "relaxed_in": "r²SCAN", "starting_structure": "a calculated one from the Materials Project"}, "ground_state": {"method": "r²SCAN", "program": "dft", "energy_above_hull_meV_per_atom": 20, "magnetic_order": "none"}, "run_times": {"this_property": ["r²SCAN single point with band energies, 5 runs (27 atoms, 48 k-points): from 11 s (bands at 84 k-points) to 20 s (bands at 320 k-points) on 16 vCPUs (AMD EPYC), summing to 85 s.", "BoltzTraP2, band interpolation and Boltzmann transport (27 atoms, 4 bands, 580 irreducible k-points): 10 s on 4 vCPUs (AMD EPYC).", "Together these used 23 vCPU-minutes."]}}